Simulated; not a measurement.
{"series": "Ions by the loss of X from RhClX, in the gas", "what_changes": "the ligand X", "about": "These values are gathered from the members' own records, and the series may have further members that aren't given here. A pair of members is compared in the methods that have both. The methods disagree on it if two put it in opposite orders, each by more than any stated margin, and it's otherwise too close to tell if one is within that margin. Signs are counted likewise. A percentage is null where the mean size is within the margin. Agreement between methods doesn't show that they're right.", "quantities": [{"quantity": "the threshold at 0 K of dissociative attachment, with the electron on what is lost, in eV", "methods_and_checks": ["A threshold is the least energy that an electron has to bring for the parts at rest, with no barrier or resonance calculated, and a negative one means that the step gives out energy. Single points in PySCF, in a triple-zeta basis with diffuse functions (quadruple zeta for CCSD(T)), on ωB97X-D3(BJ) structures, with a shared spin–orbit shift and, unless the value is vertical, zero-point energy. A member may never have been made. Each ion has the lowest form that any start reached. Other isomers weren't searched for, and may lie lower. Thresholds of attachment aren't checked against measurements."], "members": [{"member": "e⁻ + RhHCl → RhCl + H⁻ (X = H)", "ωB97M-V": 1.7, "PBE0-D3(BJ)": 1.87, "r²SCAN-D4": 1.99, "B2GP-PLYP-D3(BJ)": 1.94, "CCSD(T)": 1.88}, {"member": "e⁻ + RhMeCl → RhCl + CH3⁻ (X = Me)", "ωB97M-V": 2.0, "PBE0-D3(BJ)": 2.2, "r²SCAN-D4": 2.34, "B2GP-PLYP-D3(BJ)": 2.19, "CCSD(T)": 2.16}, {"member": "e⁻ + RhFCl → RhCl + F⁻ (X = F)", "ωB97M-V": 0.59, "PBE0-D3(BJ)": 0.73, "r²SCAN-D4": 0.94, "B2GP-PLYP-D3(BJ)": 0.54, "CCSD(T)": 0.71}, {"member": "e⁻ + RhCl2 → RhCl + Cl⁻ (X = Cl)", "ωB97M-V": -0.52, "PBE0-D3(BJ)": -0.3, "r²SCAN-D4": -0.09, "B2GP-PLYP-D3(BJ)": -0.52, "CCSD(T)": -0.34}, {"member": "e⁻ + RhClBr → RhCl + Br⁻ (X = Br)", "ωB97M-V": -0.78, "PBE0-D3(BJ)": -0.54, "r²SCAN-D4": -0.34, "B2GP-PLYP-D3(BJ)": -0.74, "CCSD(T)": -0.62}, {"member": "e⁻ + RhCl(NH2) → RhCl + NH2⁻ (X = NH2, amido)", "note": "The methods disagree on the spin of RhCl(NH2): the quartet is lower in PBE0-D3(BJ) and r²SCAN-D4, by up to 0.05 eV. The relaxed RhCl(NH2) is taken as the doublet in every method.", "ωB97M-V": 1.7, "PBE0-D3(BJ)": 1.89, "r²SCAN-D4": 2.06, "B2GP-PLYP-D3(BJ)": 1.8, "CCSD(T)": 1.84}, {"member": "e⁻ + RhCl(OH) → RhCl + OH⁻ (X = OH, hydroxo)", "ωB97M-V": 1.21, "PBE0-D3(BJ)": 1.4, "r²SCAN-D4": 1.59, "B2GP-PLYP-D3(BJ)": 1.21, "CCSD(T)": 1.3}], "agreement": {"margin": 0.05, "all methods": {"on_each_member's_sign": {"agree": 7, "disagree": 0}, "on_each_pair's_order": {"agree": 20, "disagree": 1}}, "PBE0-D3(BJ) against ωB97M-V": {"on_each_member's_sign": {"agree": 7, "disagree": 0}, "on_each_pair's_order": {"agree": 20, "disagree": 0, "too_close_to_tell": 1}, "mean_difference": 0.193, "mean_absolute_difference_as_percent_of_the_mean_size": 15.9, "mean_absolute_difference_in_changes_between_members_as_percent_of_their_mean_size": 3.0}, "r²SCAN-D4 against ωB97M-V": {"on_each_member's_sign": {"agree": 7, "disagree": 0}, "on_each_pair's_order": {"agree": 20, "disagree": 0, "too_close_to_tell": 1}, "mean_difference": 0.37, "mean_absolute_difference_as_percent_of_the_mean_size": 30.5, "mean_absolute_difference_in_changes_between_members_as_percent_of_their_mean_size": 4.8}, "B2GP-PLYP-D3(BJ) against ωB97M-V": {"on_each_member's_sign": {"agree": 7, "disagree": 0}, "on_each_pair's_order": {"agree": 20, "disagree": 0, "too_close_to_tell": 1}, "mean_difference": 0.0743, "mean_absolute_difference_as_percent_of_the_mean_size": 7.3, "mean_absolute_difference_in_changes_between_members_as_percent_of_their_mean_size": 9.7}, "CCSD(T) against ωB97M-V": {"on_each_member's_sign": {"agree": 7, "disagree": 0}, "on_each_pair's_order": {"agree": 20, "disagree": 0, "too_close_to_tell": 1}, "mean_difference": 0.147, "mean_absolute_difference_as_percent_of_the_mean_size": 12.1, "mean_absolute_difference_in_changes_between_members_as_percent_of_their_mean_size": 3.0}}}, {"quantity": "the threshold at 0 K of dissociative ionisation, in eV", "methods_and_checks": ["A threshold is the least energy that an electron has to bring for the parts at rest, with no barrier or resonance calculated, and a negative one means that the step gives out energy. Single points in PySCF, in a triple-zeta basis with diffuse functions (quadruple zeta for CCSD(T)), on ωB97X-D3(BJ) structures, with a shared spin–orbit shift and, unless the value is vertical, zero-point energy. A member may never have been made. Each ion has the lowest form that any start reached. Other isomers weren't searched for, and may lie lower. The check that follows covers only the members that are marked as within it. On 16 measured thresholds of dissociative ionisation (of halomethanes, three hydrides and three carbonyls), ωB97M-V is off by a mean of 0.25 eV (2.1%), which passes the limit of 3% that was set beforehand, as do its trends."], "members": [{"member": "e⁻ + RhHCl → RhCl⁺ + H + 2 e⁻ (X = H)", "ωB97M-V": 11.48, "PBE0-D3(BJ)": 11.36, "r²SCAN-D4": 11.45, "B2GP-PLYP-D3(BJ)": 11.5, "CCSD(T)": 11.55}, {"member": "e⁻ + RhMeCl → RhCl⁺ + CH3 + 2 e⁻ (X = Me)", "ωB97M-V": 11.08, "PBE0-D3(BJ)": 11.03, "r²SCAN-D4": 10.99, "B2GP-PLYP-D3(BJ)": 11.19, "CCSD(T)": 11.16}, {"member": "e⁻ + RhFCl → RhCl⁺ + F + 2 e⁻ (X = F)", "ωB97M-V": 12.94, "PBE0-D3(BJ)": 12.86, "r²SCAN-D4": 13.0, "B2GP-PLYP-D3(BJ)": 12.94, "CCSD(T)": 13.0}, {"member": "e⁻ + RhCl2 → RhCl⁺ + Cl + 2 e⁻ (X = Cl)", "ωB97M-V": 12.08, "PBE0-D3(BJ)": 12.13, "r²SCAN-D4": 12.25, "B2GP-PLYP-D3(BJ)": 12.03, "CCSD(T)": 12.13}, {"member": "e⁻ + RhClBr → RhCl⁺ + Br + 2 e⁻ (X = Br)", "ωB97M-V": 11.47, "PBE0-D3(BJ)": 11.64, "r²SCAN-D4": 11.77, "B2GP-PLYP-D3(BJ)": 11.54, "CCSD(T)": 11.59}, {"member": "e⁻ + RhCl(NH2) → RhCl⁺ + NH2 + 2 e⁻ (X = NH2, amido)", "note": "The methods disagree on the spin of RhCl(NH2): the quartet is lower in PBE0-D3(BJ) and r²SCAN-D4, by up to 0.05 eV. The relaxed RhCl(NH2) is taken as the doublet in every method.", "ωB97M-V": 11.39, "PBE0-D3(BJ)": 11.34, "r²SCAN-D4": 11.37, "B2GP-PLYP-D3(BJ)": 11.49, "CCSD(T)": 11.51}, {"member": "e⁻ + RhCl(OH) → RhCl⁺ + OH + 2 e⁻ (X = OH, hydroxo)", "ωB97M-V": 11.93, "PBE0-D3(BJ)": 11.89, "r²SCAN-D4": 11.98, "B2GP-PLYP-D3(BJ)": 11.99, "CCSD(T)": 12.03}], "agreement": {"margin": 0.05, "all methods": {"on_each_member's_sign": {"agree": 7, "disagree": 0}, "on_each_pair's_order": {"agree": 17, "disagree": 0, "too_close_to_tell": 4}}, "PBE0-D3(BJ) against ωB97M-V": {"on_each_member's_sign": {"agree": 7, "disagree": 0}, "on_each_pair's_order": {"agree": 19, "disagree": 0, "too_close_to_tell": 2}, "mean_difference": -0.0171, "mean_absolute_difference_as_percent_of_the_mean_size": 0.7, "mean_absolute_difference_in_changes_between_members_as_percent_of_their_mean_size": 15.4}, "r²SCAN-D4 against ωB97M-V": {"on_each_member's_sign": {"agree": 7, "disagree": 0}, "on_each_pair's_order": {"agree": 20, "disagree": 0, "too_close_to_tell": 1}, "mean_difference": 0.0629, "mean_absolute_difference_as_percent_of_the_mean_size": 0.9, "mean_absolute_difference_in_changes_between_members_as_percent_of_their_mean_size": 22.2}, "B2GP-PLYP-D3(BJ) against ωB97M-V": {"on_each_member's_sign": {"agree": 7, "disagree": 0}, "on_each_pair's_order": {"agree": 17, "disagree": 0, "too_close_to_tell": 4}, "mean_difference": 0.0443, "mean_absolute_difference_as_percent_of_the_mean_size": 0.5, "mean_absolute_difference_in_changes_between_members_as_percent_of_their_mean_size": 9.8}, "CCSD(T) against ωB97M-V": {"on_each_member's_sign": {"agree": 7, "disagree": 0}, "on_each_pair's_order": {"agree": 19, "disagree": 0, "too_close_to_tell": 2}, "mean_difference": 0.0857, "mean_absolute_difference_as_percent_of_the_mean_size": 0.7, "mean_absolute_difference_in_changes_between_members_as_percent_of_their_mean_size": 4.9}}}, {"quantity": "the threshold at 0 K of dissociative attachment, with the electron on what remains, in eV", "methods_and_checks": ["A threshold is the least energy that an electron has to bring for the parts at rest, with no barrier or resonance calculated, and a negative one means that the step gives out energy. Single points in PySCF, in a triple-zeta basis with diffuse functions (quadruple zeta for CCSD(T)), on ωB97X-D3(BJ) structures, with a shared spin–orbit shift and, unless the value is vertical, zero-point energy. A member may never have been made. Each ion has the lowest form that any start reached. Other isomers weren't searched for, and may lie lower. Thresholds of attachment aren't checked against measurements."], "members": [{"member": "e⁻ + RhHCl → RhCl⁻ + H (X = H)", "note": "In ωB97M-V, RhCl⁻ is a mixture of spins (⟨S²⟩ is 1.00, against 0.75 for a pure doublet), and no energy is corrected for that.", "ωB97M-V": 0.95, "PBE0-D3(BJ)": 0.95, "r²SCAN-D4": 1.03, "B2GP-PLYP-D3(BJ)": 1.04, "CCSD(T)": 1.02}, {"member": "e⁻ + RhMeCl → RhCl⁻ + CH3 (X = Me)", "note": "In ωB97M-V, RhCl⁻ is a mixture of spins (⟨S²⟩ is 1.00, against 0.75 for a pure doublet), and no energy is corrected for that.", "ωB97M-V": 0.54, "PBE0-D3(BJ)": 0.63, "r²SCAN-D4": 0.57, "B2GP-PLYP-D3(BJ)": 0.73, "CCSD(T)": 0.63}, {"member": "e⁻ + RhFCl → RhCl⁻ + F (X = F)", "note": "In ωB97M-V, RhCl⁻ is a mixture of spins (⟨S²⟩ is 1.00, against 0.75 for a pure doublet), and no energy is corrected for that.", "ωB97M-V": 2.41, "PBE0-D3(BJ)": 2.45, "r²SCAN-D4": 2.58, "B2GP-PLYP-D3(BJ)": 2.49, "CCSD(T)": 2.47}, {"member": "e⁻ + RhCl2 → RhCl⁻ + Cl (X = Cl)", "note": "In ωB97M-V, RhCl⁻ is a mixture of spins (⟨S²⟩ is 1.00, against 0.75 for a pure doublet), and no energy is corrected for that.", "ωB97M-V": 1.55, "PBE0-D3(BJ)": 1.73, "r²SCAN-D4": 1.83, "B2GP-PLYP-D3(BJ)": 1.58, "CCSD(T)": 1.6}, {"member": "e⁻ + RhClBr → RhCl⁻ + Br (X = Br)", "note": "In ωB97M-V, RhCl⁻ is a mixture of spins (⟨S²⟩ is 1.00, against 0.75 for a pure doublet), and no energy is corrected for that.", "ωB97M-V": 0.94, "PBE0-D3(BJ)": 1.23, "r²SCAN-D4": 1.35, "B2GP-PLYP-D3(BJ)": 1.08, "CCSD(T)": 1.06}, {"member": "e⁻ + RhCl(NH2) → RhCl⁻ + NH2 (X = NH2, amido)", "note": "The methods disagree on the spin of RhCl(NH2): the quartet is lower in PBE0-D3(BJ) and r²SCAN-D4, by up to 0.05 eV. The relaxed RhCl(NH2) is taken as the doublet in every method. In ωB97M-V, RhCl⁻ is a mixture of spins (⟨S²⟩ is 1.00, against 0.75 for a pure doublet), and no energy is corrected for that.", "ωB97M-V": 0.86, "PBE0-D3(BJ)": 0.93, "r²SCAN-D4": 0.95, "B2GP-PLYP-D3(BJ)": 1.04, "CCSD(T)": 0.98}, {"member": "e⁻ + RhCl(OH) → RhCl⁻ + OH (X = OH, hydroxo)", "note": "In ωB97M-V, RhCl⁻ is a mixture of spins (⟨S²⟩ is 1.00, against 0.75 for a pure doublet), and no energy is corrected for that.", "ωB97M-V": 1.4, "PBE0-D3(BJ)": 1.48, "r²SCAN-D4": 1.56, "B2GP-PLYP-D3(BJ)": 1.53, "CCSD(T)": 1.5}], "agreement": {"margin": 0.05, "all methods": {"on_each_member's_sign": {"agree": 7, "disagree": 0}, "on_each_pair's_order": {"agree": 17, "disagree": 0, "too_close_to_tell": 4}}, "PBE0-D3(BJ) against ωB97M-V": {"on_each_member's_sign": {"agree": 7, "disagree": 0}, "on_each_pair's_order": {"agree": 19, "disagree": 0, "too_close_to_tell": 2}, "mean_difference": 0.107, "mean_absolute_difference_as_percent_of_the_mean_size": 8.7, "mean_absolute_difference_in_changes_between_members_as_percent_of_their_mean_size": 15.7}, "r²SCAN-D4 against ωB97M-V": {"on_each_member's_sign": {"agree": 7, "disagree": 0}, "on_each_pair's_order": {"agree": 20, "disagree": 0, "too_close_to_tell": 1}, "mean_difference": 0.174, "mean_absolute_difference_as_percent_of_the_mean_size": 14.1, "mean_absolute_difference_in_changes_between_members_as_percent_of_their_mean_size": 21.7}, "B2GP-PLYP-D3(BJ) against ωB97M-V": {"on_each_member's_sign": {"agree": 7, "disagree": 0}, "on_each_pair's_order": {"agree": 17, "disagree": 0, "too_close_to_tell": 4}, "mean_difference": 0.12, "mean_absolute_difference_as_percent_of_the_mean_size": 9.7, "mean_absolute_difference_in_changes_between_members_as_percent_of_their_mean_size": 9.8}, "CCSD(T) against ωB97M-V": {"on_each_member's_sign": {"agree": 7, "disagree": 0}, "on_each_pair's_order": {"agree": 19, "disagree": 0, "too_close_to_tell": 2}, "mean_difference": 0.0871, "mean_absolute_difference_as_percent_of_the_mean_size": 7.1, "mean_absolute_difference_in_changes_between_members_as_percent_of_their_mean_size": 4.8}}}]}